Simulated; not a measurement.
{"formula": "InAlS2", "space_group": "C2/c", "property": "Seebeck coefficient against doping and temperature", "of": {"carriers": "electrons"}, "method": {"name": "Boltzmann equation at a constant relaxation time, on HSE06's bands with spin–orbit coupling, as our own script fitted them to its levels and r²SCAN's", "program": "The DFT code and BoltzTraP2 26.3.1", "known_error": "In our tests on 16 doped crystals with gaps under 1 eV in r²SCAN, it missed 66 measured coefficients by 20 μV/K in the median, and nine in ten by under 70."}, "notes": ["BoltzTraP2 interpolated the bands from 660 k-points that symmetry leaves distinct, and misses further points near the edges by about 1 meV.", "Each mass is that of one parabolic band with as many electrons and the same conductivity or Seebeck coefficient. Those are of the electrons alone, and count the undoped crystal's own among them.", "The values without an axis are for grains of all orientations side by side. In so low a symmetry the axes are the conductivity's principal ones, which are found anew at each doping and temperature.", "While one sign of carrier conducts, the coefficient depends on how the relaxation time changes with energy, and not on its length. The second set of values has scattering in proportion to the density of states, which in doped crystals missed measurements by more, nearly always falling short, and sometimes had the wrong sign.", "Doping only moves the Fermi level in the static crystal's bands, which is crude at 10²¹ per cm³. Phonon drag and polarons are left out, and whether the crystal can be so doped or so heated isn't calculated."], "caution": "Some of these results are doubtful; see the notes after them.", "values": {"net_doping_per_cm3": [1e+18, 1e+19, 1e+20, 1e+21], "seebeck_coefficient_microvolt_per_K": {"300 K": [-330, -150, -44, null], "600 K": [-424, -233, -87, null], "900 K": [-444, -289, -126, null]}, "seebeck_coefficient_with_scattering_by_density_of_states_microvolt_per_K": {"300 K": [-278, -109, -19, null], "600 K": [-368, -180, -42, null], "900 K": [-414, -227, -67, null]}, "seebeck_coefficient_by_axis_microvolt_per_K": {"best conducting": {"300 K": [-330, -150, -45, null], "600 K": [-424, -234, -88, null], "900 K": [-446, -290, -128, null]}, "second": {"300 K": [-329, -149, -40, null], "600 K": [-420, -228, -80, null], "900 K": [-436, -281, -116, null]}, "third": {"300 K": [-330, -150, -42, null], "600 K": [-422, -231, -83, null], "900 K": [-433, -285, -122, null]}}, "conductivity_over_relaxation_time_1e18_per_ohm_m_s": {"300 K": [0.14, 1.4, 12, null], "600 K": [0.14, 1.3, 12, null], "900 K": [0.14, 1.3, 12, null]}, "conductivity_over_relaxation_time_by_axis_1e18_per_ohm_m_s": {"best conducting": {"300 K": [0.32, 3.2, 28, null], "600 K": [0.31, 3.0, 27, null], "900 K": [0.32, 2.9, 27, null]}, "second": {"300 K": [0.056, 0.55, 4.5, null], "600 K": [0.052, 0.51, 4.3, null], "900 K": [0.052, 0.47, 4.1, null]}, "third": {"300 K": [0.05, 0.49, 4.1, null], "600 K": [0.047, 0.46, 4.0, null], "900 K": [0.048, 0.43, 3.9, null]}}, "undoped_seebeck_coefficient_microvolt_per_K": {"600 K": -197, "900 K": -151}, "undoped_seebeck_coefficient_with_scattering_by_density_of_states_microvolt_per_K": {"600 K": -748, "900 K": -504}, "undoped_seebeck_coefficient_by_axis_microvolt_per_K": {"best conducting": {"600 K": -195, "900 K": -161}, "second": {"600 K": -125, "900 K": -158}, "third": {"600 K": -286, "900 K": -82}}, "undoped_conductivity_over_relaxation_time_1e18_per_ohm_m_s": {"600 K": 0.0014, "900 K": 0.046}, "undoped_conductivity_over_relaxation_time_by_axis_1e18_per_ohm_m_s": {"best conducting": {"600 K": 0.0031, "900 K": 0.1}, "second": {"600 K": 0.0005, "900 K": 0.017}, "third": {"600 K": 0.00049, "900 K": 0.017}}, "undoped_carriers_of_each_sign_per_cm3": {"600 K": 6600000000000000.0, "900 K": 2.5e+17}, "fermi_level_above_the_conduction_band_bottom_eV": {"300 K": [-0.03, 0.05, 0.25, null], "600 K": [-0.12, 0.01, 0.24, null], "900 K": [-0.23, -0.05, 0.21, null]}, "conductivity_mass_in_electron_masses": {"300 K": [0.2, 0.2, 0.23, null], "600 K": [0.21, 0.21, 0.24, null], "900 K": [0.22, 0.22, 0.24, null]}, "seebeck_mass_in_electron_masses": {"300 K": [0.28, 0.28, 0.32, null], "600 K": [0.29, 0.29, 0.33, null], "900 K": [0.31, 0.31, 0.35, null]}, "highest_power_factor_over_relaxation_time_1e10_W_per_m_K2_s": {"300 K": 3.2, "600 K": 9.6, "900 K": 19}, "doping_at_that_power_factor_per_cm3": {"300 K": 1e+19, "600 K": 4e+20, "900 K": 3e+20}, "seebeck_coefficient_at_that_power_factor_microvolt_per_K": {"300 K": -130, "600 K": -51, "900 K": -77}, "with_a_coefficient_of_at_least_100_microvolt_per_K": {"highest_power_factor_over_relaxation_time_1e10_W_per_m_K2_s": {"600 K": 9.2, "900 K": 19}, "doping_at_that_power_factor_per_cm3": {"600 K": 5e+19, "900 K": 2e+20}, "seebeck_coefficient_at_that_power_factor_microvolt_per_K": {"600 K": -123, "900 K": -101}}, "gap_of_these_bands_eV": 0.92}, "structure": {"cell": {"a": 9.876, "b": 8.133, "c": 5.87, "beta": 126.24}, "sites": [["In", "4e", 0, 0.0687, 0.25], ["Al", "4e", 0, 0.5109, 0.25], ["S", "8f", 0.1513, 0.3492, 0.64]], "relaxed_in": "r²SCAN+rVV10", "starting_structure": "a calculated one from the Alexandria database"}, "ground_state": {"method": "r²SCAN+rVV10", "program": "dft", "energy_above_hull_meV_per_atom": 62, "magnetic_order": "none"}, "notes_on_the_results": {"notes": ["The bands are r²SCAN's, corrected by a fit to HSE06's own levels at 62 k-points. Near the edges the fit misses a point that is left out of it by about 2 meV, on average.", "The bands have a gap of 0.92 eV, against a gap of 0.68 eV in r²SCAN with spin–orbit coupling.", "Within 0.3 eV of their bottom, the conduction bands have minima at the zone-boundary point k = (0, 1, 0) (one valley). Here k is in the reciprocal axes of the conventional cell. Valleys with a barrier of under 15 meV between them count as one.", "The undoped crystal's own electrons and holes change the coefficient by 10 μV/K or more up to 10¹⁸ per cm³ at 900 K, and the second set's often at heavier doping and lower temperature too. Those values hang on the gap, and on giving electrons and holes the same relaxation time.", "The undoped values hang on the gap, and the coefficient above all on the assumption that electrons and holes have the same relaxation time. At 600 K they hold only for a perfect crystal, since a real one's defects can outnumber so few carriers. At 300 K the gap is too wide for the sums to give them.", "A null Seebeck coefficient at one doping is where the Fermi level would lie over 0.5 eV beyond the gap, which wasn't calculated.", "The highest power factor is sought among the dopings of 10¹⁷ to 10²¹ per cm³ that give the coefficient the carriers' own sign, and leave the Fermi level within 0.5 eV of the gap. At 600 K it is still rising at one of those limits. At 600 and 900 K its coefficient is under 100 μV/K in size, so the carriers' own conduction of heat would leave a poor thermoelectric.", "The remaining notes are on the crystal's structure and ground state.", "The crystal's relaxation began in space group P-1 with 8 atoms in the primitive cell, and ended within 0.03 Å of the higher symmetry of space group C2/c.", "The crystal lies 62 meV per atom above another structure of this formula, one from OQMD in space group I4/mcm.", "At its size, the gap in r²SCAN+rVV10 is typically 20 to 40% too narrow, by our tests, and can be under half the real one."]}, "run_times": {"this_property": ["r²SCAN single point (8 atoms, 4×4×4 k-mesh): 7 s on 4 vCPUs (Intel Xeon).", "r²SCAN single point (8 atoms, 252 k-points): 7 s on 16 vCPUs (AMD EPYC).", "r²SCAN single point with band energies, 2 runs (8 atoms, 150 k-points): 7 s (bands at 83 k-points) and 10 s (bands at 422 k-points) on 16 vCPUs (AMD EPYC).", "r²SCAN single point with band energies (8 atoms, 150 k-points, bands at 30 k-points): 11 s on 4 vCPUs (AMD EPYC).", "r²SCAN+SOC single point with band energies, 8 runs (8 atoms, 120 k-points): from 12 s (bands at 135 k-points) to 42 s (bands at 11 k-points) on 16 vCPUs, summing to 2.8 min.", "Gaussian-process model of a hybrid's correction to the bands, 3 runs: 1 to 2 s each on 4 vCPUs (Intel Xeon), summing to 5 s.", "HSE06+SOC single point with band energies, 2 runs (8 atoms, 48 k-points, light settings): 1.8 min (bands at 20 k-points) and 2.1 min (bands at 16 k-points) on 16 vCPUs (Intel Xeon).", "BoltzTraP2, band interpolation and Boltzmann transport (8 atoms, 3 bands, 660 irreducible k-points): 8 s on 4 vCPUs (Intel Xeon).", "BoltzTraP2, band interpolation and search for valleys (8 atoms, 3 bands, 660 irreducible k-points): 7 s on 4 vCPUs (Intel Xeon).", "Together these used 1.9 vCPU-hours."]}}